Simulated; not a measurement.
{"formula": "AgInTeS", "space_group": "I2_12_12_1", "property": "Bader charges", "method": {"name": "r²SCAN+rVV10, with Bader's analysis of the density", "program": "our DFT code", "known_error": "In our tests on over 100 crystals, our DFT code's and VASP's mean charges of an element differed by 0.01 e in the median, and by about 0.3 e at most, in perchlorates, where our DFT code's match a calculation with all the electrons."}, "notes": ["A Bader charge is not an oxidation state: in a salt it's usually smaller, and in an alloy it also counts how the atoms share the space.", "Our own script averages the atoms' charges, and gives any maximum of the density on a bond between two like atoms of a non-metal or metalloid to those atoms.", "The values leave out spin–orbit coupling.", "The remaining notes are on the crystal's structure and ground state.", "r²SCAN+rVV10 puts Cu's and Ag's filled d levels too high, so such a compound's gap is typically 0.6 to 1.1 eV too narrow, and can close.", "With spin–orbit coupling a gap in r²SCAN+rVV10 is usually too narrow, so it needn't be nearer the real one than the gap without."], "values": {"mean_charges_e": {"Ag": 0.31, "In": 1.07, "Te": -0.49, "S": -0.89}, "mean_basin_volumes_Å3": {"Ag": 23.5, "In": 21.7, "Te": 40.0, "S": 28.4}}, "structure": {"cell": {"a": 6.017, "b": 6.318, "c": 11.949}, "sites": [["Ag", "4c", 0, 0.25, 0.0927], ["In", "4c", 0, 0.25, 0.6194], ["Te", "4a", 0.7733, 0, 0.25], ["S", "4b", 0.25, 0.975, 0]], "relaxed_in": "r²SCAN+rVV10", "starting_structure": "a calculated one, made by putting other elements into a structure from the Materials Project or the Crystallography Open Database and relaxing it with the learned potential PET-OMat"}, "ground_state": {"method": "r²SCAN+rVV10", "program": "our DFT code", "energy_above_hull_meV_per_atom": 44, "magnetic_order": "none"}, "run_times": {"this_property": ["Our DFT code, r²SCAN+rVV10 single point with Bader charges (8 atoms, 180 k-points): 35 s on 4 vCPUs (AMD EPYC)."]}}